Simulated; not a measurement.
{"formula": "LaLuO3", "space_group": "R-3c", "property": "band gap under pressure", "method": {"name": "r²SCAN, from cells of slightly less and more volume with the shape and atoms relaxed, at 0 K", "program": "dft", "known_error": "In our tests of r²SCAN on nine mostly stiff crystals without moments, the gap's dE/d ln V was on average 1.0 eV from the measured one and its dE/dP 7 meV per GPa, though a soft crystal's error per GPa can be many times that."}, "notes": ["The remaining notes are on the crystal's structure and ground state.", "The gap in r²SCAN is typically 20 to 30% too narrow, by our tests."], "caution": "Some of these results are doubtful; see the notes after them.", "values": {"gap_slope_with_pressure_meV_per_GPa": -9.8, "gap_slope_with_log_volume_eV": 1.38, "least_direct_gap_slope_with_log_volume_eV": 1.24, "hydrostatic_bulk_modulus_GPa": 141}, "structure": {"cell": {"a": 5.962, "c": 14.367}, "sites": [["La", "6a", 0, 0, 0.25], ["Lu", "6b", 0, 0, 0], ["O", "18e", 0.3905, 0, 0.25]], "relaxed_in": "r²SCAN", "starting_structure": "a calculated one from the Open Quantum Materials Database"}, "ground_state": {"method": "r²SCAN", "program": "dft", "energy_above_hull_meV_per_atom": 45, "band_gap_eV": 4.35, "magnetic_order": "none"}, "notes_on_the_results": {"notes": ["With 2% less and more volume (steps of 0.02 in ln V), and the shape and atoms relaxed, the pressure changes by +2.94 and −2.70 GPa, which is a bulk modulus of 141 GPa. Each 1% of volume changes a by 0.23% and c by 0.54%.", "The r²SCAN gap changes by −29 meV when squeezed and by +26 meV when stretched, so dE/d ln V is 1.38 eV and dE/dP is −9.8 meV per GPa.", "The least direct gap changes by −26 meV when squeezed and by +23 meV when stretched, so its dE/d ln V is 1.24 eV and its dE/dP is −8.8 meV per GPa.", "A small strain leads to a lower energy, so the structure may be unstable, and these results are for it with its symmetry kept.", "The remaining notes are on the crystal's structure and ground state.", "The crystal lies 45 meV per atom above another structure of this formula, one from the Materials Project in space group Pnma."]}, "run_times": {"this_property": ["r²SCAN relaxation in a fixed cell, 5 runs (10 atoms, 7×7×7 k-mesh): from 7 s (1 step) to 11 s (3 steps) on 16 vCPUs (AMD EPYC), summing to 46 s.", "r²SCAN single point with band energies, 3 runs (10 atoms, 4×4×4 k-mesh): from 10 s to 11 s (both of those: bands at 37 k-points) on 4 vCPUs (AMD EPYC), summing to 31 s.", "Together these used 14 vCPU-minutes."]}}